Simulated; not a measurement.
{"formula": "BaTiN2", "space_group": "P4/nmm", "property": "refractive index and optical absorption", "method": {"name": "r²SCAN by independent particles, moved to HSE06's gap, without excitons, local fields, phonons or spin–orbit coupling", "program": "dft", "known_error": "In our tests on 54 crystals with direct gaps over 1.2 eV, it missed the refractive index measured below the gap by 3% on average, while Abbe numbers were about a quarter too high, and absorption near the edge was often only half the measured."}, "notes": ["The onsets share the error of HSE06's gap. In our tests on 150 semiconductors to which it gave 1 to 4 eV, HSE06 missed the measured gap by 0.3 eV on average, and was up to about 1 eV too narrow in ionic ones."], "values": {"refractive_index_at_long_wavelengths": 2.66, "electronic_permittivity": 7.08, "refractive_index_at_589_nm": 2.99, "refractive_index_at_589_nm_by_polarisation": {"across c": 3.05, "along c": 2.91}, "birefringence_at_long_wavelengths": 0.048, "birefringence_at_589_nm": 0.143, "abbe_number": null, "onset_of_direct_absorption_at_1_per_μm_eV": 1.99, "onset_above_band_gap_eV": 0.25, "onset_of_direct_absorption_at_10_per_μm_eV": 2.86, "direct_absorption_at_589_nm_per_μm": 7.9, "efficiency_of_an_ideal_solar_cell_0.5_μm_thick_by_direct_absorption_percent": 19.6}, "structure": {"origin_choice": 2, "cell": {"a": 3.985, "c": 8.04}, "sites": [["Ba", "2c", 0.25, 0.25, 0.3309], ["Ti", "2c", 0.25, 0.25, 0.9207], ["N", "2a", 0.75, 0.25, 0], ["N", "2c", 0.25, 0.25, 0.6953]], "relaxed_in": "r²SCAN", "starting_structure": "a calculated one, made by putting other elements into a structure from the Materials Project or the Crystallography Open Database and relaxing it with the learned potential PET-OMat"}, "ground_state": {"method": "r²SCAN", "program": "dft", "energy_above_hull_meV_per_atom": 0, "magnetic_order": "none"}, "notes_on_the_results": {"notes": ["Every transition is moved up by 0.78 eV, which makes the least direct gap 1.99 eV, as in HSE06. The band gap in HSE06 is 1.74 eV, and without phonons nothing is absorbed between the two.", "The transition across r²SCAN's least direct gap, at Z, is allowed: its Kane energy 2|p|²/m is 2.75 eV, as a mean over polarisations (4.1 across c and 0.00 along c). That is summed over the 2 transitions within about 0.03 eV of the lowest.", "Some polarisation reaches 1 per μm at 1.99 eV, and at 2.80 eV all of them do, a spread of 0.81 eV. By axis, it is first reached at 1.99 eV across c and 2.80 eV along c.", "Up to 9 eV, the mean ε₂, smoothed, has peaks of 2.0 at 2.2 eV, 5.7 at 3.5 eV and 7.5 at 5.7 eV.", "Light of 589 nm lies above the direct gap, so the index there is the real part of a complex one, which we haven't tested and which can change fast with the wavelength. The mean index doesn't rise from 656 nm to 486, where it is 3.00 and 2.92, so it has no Abbe number.", "Sunlight (AM1.5G) offers 21.4 mA/cm² above the band gap of 1.74 eV, of which a film 500 nm thick on a mirror, with no reflection at its front, absorbs 14.9 by direct transitions. With only the radiative loss of a perfect absorber with that gap, a film's efficiency would be 19.6%.", "The remaining notes are on the crystal's structure and ground state.", "At its size, the gap in r²SCAN is typically 20 to 40% too narrow, by our tests, and can be under half the real one."]}, "run_times": {"this_property": ["HSE06 single point with band energies (8 atoms, 128 k-points, bands at 1 k-point): 23 s on 16 vCPUs (AMD EPYC).", "r²SCAN single point with independent-particle optics, 2 runs (8 atoms, 128 k-points): 9 s (1 k-point for the optics, 32 empty bands) and 81 s (47 empty bands) on 4 vCPUs (AMD EPYC).", "Together these used 12 vCPU-minutes."]}}